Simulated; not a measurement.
{"formula": "In2GaF5", "space_group": "C2/c", "property": "point defect", "of": {"defect": "Ga vacancy"}, "method": {"name": "r²SCAN+rVV10 supercell at one k-point, searched from several starting structures in PBEsol, corrected for its size, and set against HSE06's band edges", "program": "VASP 6.6.1, with our DFT code for the band edges and the permittivity, and pydefect 0.10.1 for the correction"}, "notes": ["Charges from +1 to −3 were calculated, in a supercell of 80 atoms whose images lie 10.8 Å apart. There, at one mean-value k-point, away from Γ, VASP relaxed 23 defect structures with PBEsol, and then, with r²SCAN+rVV10, the best at each charge that the defect held. A relaxation stops, often at its first step in the second functional, once it is predicted to gain under 4 meV more in the first or 8 meV in the second, and that gain is counted. One that runs out of steps may have up to 50 meV left. The size correction (after Kumagai and Oba) uses a static permittivity of 12 to 40 by axis.", "Only the nearest neighbours are listed, so longer bonds may be left out.", "The remaining notes are on the crystal's structure and ground state.", "The gap of a halide in r²SCAN+rVV10 is typically 25 to 35% too narrow, by our tests."], "caution": "Some of these results are doubtful; see the notes after them.", "values": {"stable_charges": null, "transition_levels": null, "formation_energy_with_fermi_level_at_valence_band_top_eV": null, "formation_energy_with_fermi_level_in_mid_gap_eV": null}, "structure": {"cell": {"a": 17.785, "b": 4.967, "c": 7.229, "beta": 123.61}, "sites": [["In", "8f", 0.1591, 0.5361, 0.5122], ["Ga", "4a", 0, 0, 0], ["F", "4e", 0, 0.8447, 0.25], ["F", "8f", 0.062, 0.3107, 0.1622], ["F", "8f", 0.111, 0.1574, 0.6039]], "relaxed_in": "r²SCAN+rVV10", "starting_structure": "a calculated one from the Alexandria database"}, "ground_state": {"method": "r²SCAN+rVV10", "program": "our DFT code", "energy_above_hull_meV_per_atom": 35, "magnetic_order": "none"}, "notes_on_the_results": {"notes": ["The band edges are HSE06's, by our DFT code, 2.9 eV apart. Aligned by the mean electrostatic potential, HSE06's valence-band top lies 0.22 eV below r²SCAN+rVV10's, and its conduction-band bottom 0.29 eV above r²SCAN+rVV10's, whose gap is 2.39 eV with the supercell's settings. Unless it is said below, a deep level stays put while those edges move, so its depth changes by that edge's shift.", "The defect's levels aren't settled, since at a charge of +1, −1 and −3 the whole cell rearranged. Started from the same rearrangement, the perfect supercell gains nothing that matters in PBEsol, so the rearrangement is the defect's own, and reaches too far for this cell.", "The study goes on without counting those runs of the defect, so none of the numbers below is settled. That leaves no calculated state at a charge of −3, though one there may be stable. It may lie far lower, so any formation energy below may be far too high, and any charge beyond those that were calculated is a guess. As the Fermi level rises through the gap, the defect's charge goes from +1 to −1. (+1/−1) lies 1.51 eV above the valence-band top and 1.40 eV below the conduction-band bottom. It takes more than one electron at once (negative U), and there the charge 0 lies 0.19 eV higher.", "At a charge of −1, one F atom nearby moves 2.1 Å, and then has 2 In at 2.05 to 2.40 Å, while 2 other F atoms move 1.9 to 2.1 Å away from the site. At a charge of +1, one F atom nearby moves 3.3 Å away from the site, and then has 1 In at 2.01 Å, while one other F atom moves 2.2 Å.", "Formation energy, not settled: 1.63 eV with the Fermi level in mid-gap (0.17 eV at the valence-band top and 0.27 eV at the conduction-band bottom), under the conditions of growth that favour the defect most, with a chemical potential, counted from the element at 0 K, of −0.39 eV for Ga, in equilibrium with elemental In, solid GaF₃ from the Materials Project and solid InGaF₆ from Alexandria. These energies put the crystal 35 meV per atom above its competing phases of other formulas, so it is taken as level with them, which narrows the chemical potentials' range or fixes them.", "At a charge of 0 the defect can capture an electron from the conduction-band bottom, which frees 1.60 eV. Its luminescence isn't settled, since its levels aren't, so these numbers are only for information. The atoms then rearrange, by 30.3 amu^½ Å in mass-weighted distance, and give 1.05 eV to phonons, so the emission peaks at 0.55 eV. Of that relaxation, 0.31 eV is the correction for the cell's size, mostly for the ions' polarisation beyond it. The motion and its forces are only those within the cell. An atom moves by 1.5 Å or more, so that distance is too long if a like site lies nearer. By the forces that set off that motion, the phonons' mean energy is 36 meV, and so the Huang–Rhys factor is 29. That makes the band 0.45 eV wide at half its height in the cold, and 0.59 eV at 300 K. The two states' parabolas cross 0.07 eV up, which is the classical barrier to capture without light. Any error in HSE06's gap passes into these energies. This capture is at the level (0/−1), 1.31 eV above the valence-band top and 1.60 eV below the conduction-band bottom. That isn't among the levels above, since the state at a charge of 0 misses being stable by 0.19 eV where it comes nearest. In that state, with one unpaired electron and 58% of the atoms' spin on one In, one F atom nearby moves 3.2 Å away from the site, and then has 1 In at 2.02 Å, while one other F atom moves 1.6 Å away from the site.", "At a charge of +1, −1 and −3 at least one starting structure didn't settle, or rearranged the whole cell, and is left out. At a charge of −1 or above, the vacancy's holes can bond the anions around it in many ways. So further starting structures brought those anions together, or moved one towards the empty site. The most promising new structures, if any, were also relaxed in r²SCAN+rVV10, and count where it finds them clearly lower. A still lower one isn't ruled out.", "These further numbers aren't settled. States at a charge of +1, −1 and −3 aren't counted, since the whole cell rearranged. If they are counted, then by r²SCAN+rVV10's own states, at +1, 0, −1 and −3, (+1/−1) lies 1.23 eV above the valence-band top, (−1/−3) lies 1.01 eV below the conduction-band bottom and the uncounted state at a charge of +1 misses being stable by 0.05 eV. The formation energy in mid-gap is then 1.17 eV, under the conditions of growth that favour the defect most.", "The remaining notes are on the crystal's structure and ground state.", "The crystal's relaxation moved far from the starting structure."], "on_the_method": {"known_error": "This sort of defect wasn't checked systematically, but donors' levels deeper than 0.1 eV were 0.4 eV from measured ones on average, and anion vacancies' 0.6 eV; formation energies were 0.5 eV off for Schottky and Frenkel pairs, nearly all in halides, and a like calculation of neutral oxygen vacancies was 0.8 eV off."}}, "run_times": {"this_property": ["Our DFT code, r²SCAN single point (16 atoms, 50 k-points): 10 s on 4 vCPUs (AMD EPYC).", "Our DFT code, r²SCAN single point (16 atoms, 160 k-points): 9 s on 16 vCPUs (AMD EPYC).", "Our DFT code, r²SCAN single point with band energies (16 atoms, 50 k-points, bands at 102 k-points): 12 s on 16 vCPUs (AMD EPYC).", "Our DFT code, r²SCAN single point with band energies, 2 runs (16 atoms, 50 k-points): 13 s (bands at 17 k-points) and 16 s (bands at 31 k-points) on 4 vCPUs (AMD EPYC).", "Our DFT code, HSE06 single point with band energies (16 atoms, 50 k-points, bands at 4 k-points): 2.8 min on 16 vCPUs (AMD EPYC).", "Our DFT code, r²SCAN single point with band energies (16 atoms, 72 k-points, bands at 4 k-points): 13 s on 4 vCPUs (AMD EPYC).", "Our DFT code, r²SCAN DFPT Γ-point phonons, permittivity and Born charges with their ground state (16 atoms, 72 k-points, further k-points of its own for the field's response): 65 s on 16 vCPUs (AMD EPYC).", "pydefect, finite-size charge corrections, 41 runs: 2 to 4 s each on 4 vCPUs, summing to 1.9 min.", "Its runs, timed or not, include those on the perfect crystal, and any on an element, but not those behind its hull of competing phases."]}}